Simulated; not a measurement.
{"formula": "Ca2Pd4Ge3", "space_group": "Cmce", "property": "electric field gradients and quadrupole couplings", "method": {"name": "r²SCAN", "program": "our DFT code", "known_error": "In our tests on 74 crystals, 83 quadrupole couplings of various elements lay typically 10% from the measured ones, and within 25% four times in five, though small ones can be far off."}, "notes": ["The gradients are for atoms at rest. Vzz is the tensor's principal value of largest size. A coupling is the size of eQVzz/h, for the isotope's tabulated quadrupole moment Q (Stone, IAEA, INDC(NDS)-0833, 2021). A site's number counts its element's sites in the structure's order."], "caution": "Some of these results are doubtful; see the notes after them.", "structure": {"cell": {"a": 5.694, "b": 15.198, "c": 7.478}, "sites": [["Ca", "8f", 0, 0.1037, 0.4078], ["Pd", "8e", 0.25, 0.4309, 0.25], ["Pd", "8f", 0, 0.1789, 0.0139], ["Ge", "4a", 0, 0, 0], ["Ge", "8e", 0.25, 0.2633, 0.25]], "relaxed_in": "r²SCAN", "starting_structure": "a calculated one from the Alexandria database"}, "values": {"sites": {"Ca": {"Vzz_1e21_V_per_m2": 1.03, "asymmetry": 0.2, "Vzz_axis": "at 72° to its shortest bond (to Pd)", "isotope": "43Ca", "quadrupole_coupling_size_MHz": 1.02, "highest_NQR_line_MHz": 0.217}, "Pd1": {"Vzz_1e21_V_per_m2": 8.28, "asymmetry": 0.26, "isotope": "105Pd", "quadrupole_coupling_size_MHz": 132, "highest_NQR_line_MHz": 39.1}, "Pd2": {"Vzz_1e21_V_per_m2": -3.53, "asymmetry": 0.81, "isotope": "105Pd", "quadrupole_coupling_size_MHz": 56.4, "highest_NQR_line_MHz": 15.4}, "Ge1": {"Vzz_1e21_V_per_m2": 6.14, "asymmetry": 0.02, "isotope": "73Ge", "quadrupole_coupling_size_MHz": 29.1, "highest_NQR_line_MHz": 4.85}, "Ge2": {"Vzz_1e21_V_per_m2": 8.79, "asymmetry": 0.25, "isotope": "73Ge", "quadrupole_coupling_size_MHz": 41.7, "highest_NQR_line_MHz": 6.91}}}, "ground_state": {"method": "r²SCAN", "program": "our DFT code", "energy_above_hull_meV_per_atom": 52, "magnetic_order": "none"}, "notes_on_the_results": {"notes": ["The gradient at Pd1 and Pd2 is what is left of large parts that cancel. In our repeats of gradients over 0.3 × 10²¹ V/m² that passed our other checks, our DFT code's and VASP's sizes differed by over a quarter at 3 of 36 sites of Pd and 12 of 55 of Pt.", "At Pd1, Pd2, Ge1 and Ge2, a coarser mesh of k-points may change the gradient by up to a quarter, or by 0.04 × 10²¹ V/m² where it is small.", "Where the asymmetry is near 1, Vzz's sign and axis say little."]}, "run_times": {"this_property": ["Our DFT code, r²SCAN single point with electric field gradients, 2 runs (18 atoms): 18 s (320 k-points) and 34 s (672 k-points) on 16 vCPUs."]}}